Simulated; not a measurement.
{"formula": "Zn2Sn2SbP3", "space_group": "C2", "property": "relaxed structure and formation energy", "method": {"name": "r²SCAN+rVV10", "program": "dft", "known_error": "On compounds with a large volume per atom in our tests, it missed measured formation enthalpies by 0.06 eV per atom and volumes by 1.7% on average. Its competing phases and elements may have used one too. Put on one zero, their energies agreed within 0.13 meV per atom in nine of ten, but about one magnetic run in fifty ended in another state."}, "notes": ["A learned potential took the relaxation's first steps, and DFT finished it. No distortion of lower symmetry was looked for, except any that an order of spins or orbitals brings, so the crystal may be unstable against one.", "The values with spin–orbit coupling rest on a further run, with no atom moved. All the others leave it out.", "The hull is built from a list of measured and predicted phases of these elements, in the same method. Most of those were relaxed by a learned potential and then loosely by DFT, which in a few left the potential's cell as it was.", "A label such as P1 counts that element's sites, in the structure's order.", "Our list of phases has no other structure of this formula, so none was compared.", "Without spin–orbit coupling, a narrow gap in r²SCAN+rVV10 of a compound of Sb, Te, Hg or Tl can be too wide as well as too narrow."], "caution": "Some of these results are doubtful; see the notes after them.", "structure": {"cell": {"a": 12.957, "b": 5.784, "c": 5.799, "beta": 116.56}, "sites": [["Zn", "4c", 0.1353, 0, 0.8619], ["Sn", "4c", 0.1284, 0.5349, 0.3912], ["Sb", "2a", 0, 0.2332, 0], ["P", "2b", 0, 0.7947, 0.5], ["P", "4c", 0.25, 0.2703, 0.7678]], "relaxed_in": "r²SCAN+rVV10", "before_relaxation": {"source": "a calculated one from the Open Quantum Materials Database", "space_group": "C2", "cell": {"a": 13.113, "b": 5.857, "c": 5.871, "beta": 116.54}, "sites": [["Zn", "4c", 0.1358, 0, 0.8631], ["Sn", "4c", 0.1282, 0.5358, 0.3911], ["Sb", "2a", 0, 0.2332, 0], ["P", "2b", 0, 0.7959, 0.5], ["P", "4c", 0.2497, 0.2706, 0.7668]]}}, "values": {"formation_energy_eV_per_atom": -0.188, "energy_above_hull_meV_per_atom": 32, "cohesive_energy_eV_per_atom": 3.15, "band_gap_eV": 0.68, "gap_is_direct": true, "least_direct_gap_eV": 0.68, "density_g_per_cm3": 4.98, "volume_Å3_per_atom": 24.3, "magnetic_order": "none", "formation_energy_with_spin_orbit_eV_per_atom": -0.187, "band_gap_with_spin_orbit_eV": 0.62, "least_direct_gap_with_spin_orbit_eV": 0.62, "dimensions_of_bonding": 3, "is_polar": true, "nearest_neighbours_Å": {"Zn–P": 2.37, "Sn–P": 2.52, "Zn–Sb": 2.61}, "neighbours": {"Zn": "3 P (1 at 2.37, 1 at 2.38 and 1 at 2.39 Å) and 1 Sb at 2.61 Å [ZnP₃Sb tetrahedron, angles 101 to 116°]", "Sn": "3 P (1 at 2.52 and 2 at 2.55 Å) and 1 Sb at 2.75 Å [SnP₃Sb tetrahedron, angles 104 to 113°]", "Sb": "2 Zn at 2.61 Å and 2 Sn at 2.75 Å", "P1": "2 Zn at 2.37 Å and 2 Sn at 2.52 Å", "P2": "2 Zn at 2.38 and 2.39 Å and 2 Sn at 2.55 Å"}, "shortest_distances_of_other_pairs_Å": {"Zn–Sn": 3.8, "Zn–Zn": 3.94}, "lowest_mixture_of_other_formulas": [{"formula": "ZnSnP2", "space_group": "I-42d", "share_of_atoms": 0.75, "formation_energy_eV_per_atom": -0.266, "structure_is_from": "the Materials Project"}, {"formula": "ZnSnSb2", "space_group": "I-42d", "share_of_atoms": 0.25, "formation_energy_eV_per_atom": -0.083, "structure_is_from": "the Materials Project"}], "energy_above_that_mixture_meV_per_atom": 32}, "notes_on_the_results": {"notes": ["With a gap as narrow as this crystal's, r²SCAN+rVV10 can put the wrong valley lowest, as it does in Ge.", "Through its 3 P, Zn shares corners with 3 Zn (Zn–P–Zn 111 to 120°) and 6 Sn. Through its 3 P, Sn shares corners with 6 Zn and 3 Sn (Sn–P–Sn 105 to 107°). That count leaves out Sb.", "The formation energy is relative to hcp Zn, grey Sn, rhombohedral Sb and black P (measured enthalpies usually start from red P or else from white P, which lies higher).", "No moments survive from a start with parallel spins.", "The band gap is direct, at Γ."]}, "run_times": {"relaxation_and_ground_state": ["The learned potential PET-MAD, first guess at the structure, which DFT may not use (8 atoms): 11 s on 4 vCPUs (Intel Xeon).", "r²SCAN+rVV10 single point, 3 runs (8 atoms): from 8 s (60 k-points) to 14 s (48 k-points, spin-polarised) on 4 vCPUs (AMD EPYC), summing to 35 s.", "r²SCAN+rVV10 single point (8 atoms, 256 k-points): 8 s on 16 vCPUs (AMD EPYC).", "r²SCAN+rVV10 relaxation (8 atoms, 96 k-points, 6 steps): 8 s on 16 vCPUs (AMD EPYC).", "r²SCAN+rVV10 single point with band energies (8 atoms, 128 k-points, bands at 194 k-points): 15 s on 16 vCPUs (AMD EPYC).", "r²SCAN+rVV10 single point with band energies (8 atoms, 128 k-points, bands at 5 k-points): 12 s on 4 vCPUs (AMD EPYC).", "r²SCAN+rVV10+SOC single point with band energies (8 atoms, 60 k-points, bands at 10 k-points): 9 s on 16 vCPUs (AMD EPYC).", "Together these used 15 vCPU-minutes."]}}